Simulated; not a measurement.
{"formula": "SrZnF5", "space_group": "C2/c", "property": "phonon spectrum", "method": {"name": "harmonic phonons by finite displacements in r²SCAN", "program": "Our DFT code for the forces and phonopy 4.13 for the interpolation, with our own scripts for the force constants and sums", "known_error": "In our tests of r²SCAN, 11 of 136 crystals with a measured structure had an imaginary mode, and in 7 crystals whose lowest mode was at 20i to 73i cm⁻¹, VASP's lay within 9 cm⁻¹ of it."}, "notes": ["The force constants are from frozen waves at 8 distinct wavevectors, on a superlattice that is at least 11 Å across. The softest waves were calculated again with more k-points.", "Its magnetic state has less symmetry than its space group, as has any distortion that comes with it, which can split modes, and where it makes two kinds of one named point, the softer is listed.", "The zone's boundary is listed only where a wave doubles the cell.", "The dispersion's lines are in the reciprocal axes of the conventional cell, and run from Γ up to the wave that doubles the primitive cell. A point with * is interpolated, which is least sure for the lowest branches, and can make a real mode imaginary. The moments make some equivalent directions unlike. Each line is only one of those, and its indices don't say which. Without the LO–TO splitting, its longitudinal modes may be too low at ζ = 0, and any interpolated point is less sure.", "A negative frequency is an imaginary one.", "Wavevectors q are in the reciprocal axes of the conventional cell.", "The remaining notes are on the crystal's structure and ground state.", "r²SCAN can choose the wrong magnetic order, or give one to a crystal that really has none."], "caution": "Some of these results are doubtful; see the notes after them.", "structure": {"cell": {"a": 9.33, "b": 6.565, "c": 8.013, "beta": 115.43}, "sites": [["Sr", "4e", 0, 0.4487, 0.25], ["Zn", "4a", 0, 0, 0], ["F", "4e", 0, 0.069, 0.25], ["F", "8f", 0.008, 0.291, 0.9721], ["F", "8f", 0.2166, 0.013, 0.6098]], "relaxed_in": "r²SCAN", "starting_structure": "a calculated one from the Alexandria database"}, "values": {"has_imaginary_modes": true, "most_imaginary_frequency_cm-1": -26, "most_imaginary_at": "q = (1/2, 1/2, 0)", "highest_frequency_cm-1": 592, "optical_frequencies_at_gamma_cm-1": [-25, 10, 25, 93, 109, 117, 122, 129, 133, 142, 151, 152, 162, 171, 184, 196, 217, 221, 222, 222, 228, 228, 239, 242, 249, 262, 266, 269, 294, 313, 372, 384, 388, 444, 445, 457, 496, 573, 584], "frequencies_at_zone_boundary_cm-1": {"q = (1/2, 1/2, 0)": [-26, 35, 56, 56, 68, 72, 90, 95, 105, 124, 125, 131, 140, 142, 155, 162, 169, 181, 185, 190, 209, 216, 226, 232, 235, 236, 242, 244, 248, 264, 279, 280, 294, 340, 375, 386, 447, 466, 470, 479, 573, 592], "q = (0, 0, 1/2)": [-4, -1, 56, 56, 64, 64, 91, 91, 100, 100, 123, 123, 142, 142, 160, 160, 199, 199, 200, 200, 206, 206, 228, 228, 236, 236, 241, 241, 272, 272, 294, 294, 321, 321, 389, 389, 441, 441, 476, 476, 581, 581], "q = (1, 0, 0)": [13, 24, 30, 42, 52, 67, 94, 112, 123, 123, 128, 128, 137, 151, 154, 154, 168, 184, 197, 214, 217, 222, 224, 225, 227, 230, 249, 254, 262, 264, 274, 296, 314, 384, 386, 388, 443, 445, 456, 458, 579, 584], "q = (1/2, 1/2, 1/2)": [26, 48, 59, 60, 71, 81, 88, 96, 99, 101, 128, 129, 139, 143, 152, 159, 183, 184, 195, 197, 206, 207, 223, 229, 231, 235, 239, 245, 255, 256, 280, 280, 313, 316, 378, 381, 452, 456, 476, 481, 581, 582], "q = (1, 0, 1/2)": [40, 40, 56, 56, 75, 75, 100, 100, 110, 110, 122, 122, 141, 141, 151, 151, 193, 193, 199, 199, 205, 205, 218, 218, 243, 243, 247, 247, 271, 271, 296, 296, 322, 322, 398, 398, 445, 445, 455, 455, 582, 582]}, "dispersion_cm-1": {"(ζ, 0, 0)": {"ζ = 0": [-25, 0, 0, 0, 10, 25, 93, 109, 117, 122, 129, 133, 142, 151, 152, 162, 171, 184, 196, 217, 221, 222, 222, 228, 228, 239, 242, 249, 262, 266, 269, 294, 313, 372, 384, 388, 444, 445, 457, 496, 573, 584], "ζ = 1/2*": [-13, 19, 26, 29, 34, 66, 93, 104, 114, 124, 131, 132, 137, 147, 151, 163, 170, 184, 196, 217, 220, 222, 224, 227, 230, 237, 243, 249, 262, 262, 273, 295, 312, 384, 384, 390, 441, 445, 452, 472, 573, 591], "ζ = 1": [13, 24, 30, 42, 52, 67, 94, 112, 123, 123, 128, 128, 137, 151, 154, 154, 168, 184, 197, 214, 217, 222, 224, 225, 227, 230, 249, 254, 262, 264, 274, 296, 314, 384, 386, 388, 443, 445, 456, 458, 579, 584]}, "(0, ζ, 0)": {"ζ = 0": [-25, 0, 0, 0, 10, 25, 93, 109, 117, 122, 129, 133, 142, 151, 152, 162, 171, 184, 196, 217, 221, 222, 222, 228, 228, 239, 242, 249, 262, 266, 269, 294, 313, 372, 384, 388, 444, 445, 457, 496, 573, 584], "ζ = 1/2*": [10, 36, 41, 47, 66, 72, 94, 96, 110, 124, 124, 130, 136, 142, 153, 166, 169, 180, 186, 190, 210, 218, 222, 224, 230, 237, 245, 249, 251, 264, 279, 280, 294, 343, 373, 386, 450, 454, 466, 497, 576, 584], "ζ = 1": [13, 24, 30, 42, 52, 67, 94, 112, 123, 123, 128, 128, 137, 151, 154, 154, 168, 184, 197, 214, 217, 222, 224, 225, 227, 230, 249, 254, 262, 264, 274, 296, 314, 384, 386, 388, 443, 445, 456, 458, 579, 584]}, "(0, 0, ζ)": {"ζ = 0": [-25, 0, 0, 0, 10, 25, 93, 109, 117, 122, 129, 133, 142, 151, 152, 162, 171, 184, 196, 217, 221, 222, 222, 228, 228, 239, 242, 249, 262, 266, 269, 294, 313, 372, 384, 388, 444, 445, 457, 496, 573, 584], "ζ = 1/4*": [-20, 19, 32, 33, 38, 54, 91, 103, 104, 115, 125, 132, 137, 149, 154, 162, 183, 188, 197, 210, 214, 219, 223, 229, 233, 237, 240, 247, 267, 267, 286, 292, 306, 356, 387, 388, 442, 443, 463, 489, 576, 584], "ζ = 1/2": [-4, -1, 56, 56, 64, 64, 91, 91, 100, 100, 123, 123, 142, 142, 160, 160, 199, 199, 200, 200, 206, 206, 228, 228, 236, 236, 241, 241, 272, 272, 294, 294, 321, 321, 389, 389, 441, 441, 476, 476, 581, 581]}}, "density_of_states": {"bin_width_cm-1": 40, "percent_of_modes": [5, 8, 10, 13, 9, 16, 11, 6, 2, 5, 0, 8, 1, 0, 5], "percent_imaginary": 0.9}, "mean_frequency_cm-1": null, "zero_point_energy_meV_per_atom": null, "vibrational_entropy_J_per_K_mol_atoms": null, "isochoric_heat_capacity_J_per_K_mol_atoms": null}, "ground_state": {"method": "r²SCAN", "program": "our DFT code", "energy_above_hull_meV_per_atom": 59, "magnetic_order": "antiferromagnetic"}, "notes_on_the_results": {"notes": ["With so small a gap the electrons are smeared by 0.15 eV, as a metal's are, which can put some of them across it.", "The band gap in r²SCAN is too small for Born charges, so the LO–TO splitting is left out near Γ, and the top of each band of modes may be too low. So may the highest frequency, and any gap between the bands may be too wide or not be real.", "There are imaginary modes at 4 of the 8 wavevectors that were calculated. The lowest calculated mode is 26i cm⁻¹ at q = (1/2, 1/2, 0). It has 100% of its kinetic energy on F. F moves furthest. So the crystal would distort at 0 K, unless zero-point motion prevents it. Heat can make such a structure stable, which harmonic phonons can't show.", "The sums over the modes don't count as values, since they need every mode to be real. With every imaginary mode, which is 0.9% of all, taken as a real one of the same size, the sums over the zone give a mean frequency of 230 cm⁻¹, a zero-point energy of 42.7 meV per atom, and at 298 K an entropy of 30.2 and a heat capacity of 22.0 J/(K·mol of atoms). The lowest gap in the spectrum runs from 400 to 440 cm⁻¹.", "The forces are those of its calculated antiferromagnetic order at 0 K.", "The remaining notes are on the crystal's structure and ground state.", "In r²SCAN, a gap as narrow as this crystal's is often half the real one, or less."]}, "run_times": {"this_property": ["Our DFT code, r²SCAN single point, 414 runs (spin-polarised): from 23 s (28 atoms, 128 k-points) to 3.0 min (56 atoms, 120 k-points) on 16 vCPUs, summing to 10 h.", "phonopy, phonon spectrum and thermal properties from given force constants (14 atoms): 3 s on 4 vCPUs (Intel Xeon).", "phonopy, phonon density of states from given force constants (14 atoms): 2 s on 4 vCPUs (AMD EPYC).", "phonopy, phonon dispersion from given force constants (14 atoms): 1 s on 4 vCPUs (Intel Xeon).", "Together these used 166 vCPU-hours."]}}